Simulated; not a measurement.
{"formula": "FeRh3Ga4", "space_group": "P4/mmm", "property": "electric field gradients and quadrupole couplings", "method": {"name": "r²SCAN", "program": "dft", "known_error": "In our tests on 74 crystals, none a known magnet or with a U, 83 quadrupole couplings lay typically 10% from the measured ones, but small ones can be far off, and in four salts with nearly degenerate d orbitals Fe's Mössbauer splittings were mostly 1.6 to 3 times too large."}, "notes": ["The gradients are for atoms at rest. Vzz is the tensor's principal value of largest size. A coupling is the size of eQVzz/h, for the isotope's tabulated quadrupole moment Q (Stone, IAEA, INDC(NDS)-0833, 2021). A site's number counts its element's sites in the structure's order.", "The gradients are those of the magnetic state, whose order, uneven filling of the orbitals or slight distortion can give a site a gradient or an asymmetry that the structure's symmetry forbids. Where it makes a site's atoms differ, the largest is given. An NQR line leaves out the hyperfine field of that order, which would split it.", "The remaining notes are on the crystal's structure and ground state.", "r²SCAN puts the magnetic metals Cr, Fe and Co too low in energy beside many of their compounds, so one that has been made can seem unstable, most of all where that element is among its competing phases.", "r²SCAN can give a metal moments that are too large, or that the real one lacks, and can choose the wrong order."], "caution": "Some of these results are doubtful; see the notes after them.", "values": {"sites": {"Fe": {"Vzz_1e21_V_per_m2": 2.14, "asymmetry": 0.39}, "Rh1": {"Vzz_1e21_V_per_m2": -1.54, "asymmetry": 0.61}, "Rh2": {"Vzz_1e21_V_per_m2": 1.87, "asymmetry": 0.51}, "Ga1": {"Vzz_1e21_V_per_m2": -1.42, "asymmetry": 0.17, "Vzz_axis": "along c", "isotope": "69Ga", "quadrupole_coupling_size_MHz": 5.85, "highest_NQR_line_MHz": 2.94}, "Ga2": {"Vzz_1e21_V_per_m2": -0.36, "asymmetry": 0.41, "Vzz_axis": "along c", "isotope": "69Ga", "quadrupole_coupling_size_MHz": 1.48, "highest_NQR_line_MHz": 0.762}}}, "structure": {"cell": {"a": 2.965, "c": 12.155}, "sites": [["Fe", "1a", 0, 0, 0], ["Rh", "1b", 0, 0, 0.5], ["Rh", "2g", 0, 0, 0.2499], ["Ga", "2h", 0.5, 0.5, 0.1217], ["Ga", "2h", 0.5, 0.5, 0.3736]], "relaxed_in": "r²SCAN", "starting_structure": "a calculated one from the Alexandria database"}, "ground_state": {"method": "r²SCAN", "program": "dft", "energy_above_hull_meV_per_atom": 55, "magnetic_order": "antiferromagnetic"}, "notes_on_the_results": {"notes": ["At Ga2, a coarser mesh of k-points changes the gradient by 7%.", "By Löwdin's projections, Ga1's p orbital along the axis of Vzz holds 0.81 electrons, and the two across it 0.77 each on average; Ga2's p orbital along the axis of Vzz holds 0.73 electrons, and the two across it 0.72 each on average. These counts move charge from anions to cations, so they compare only between sites with like neighbours, and to about 0.03 electron. In our tests an imbalance of under 0.2 electron followed the gradient poorly.", "At Fe, Rh1 and Rh2, a coarser mesh of k-points may change the gradient by up to a quarter, or by 0.04 × 10²¹ V/m² where it is small.", "The remaining notes are on the crystal's structure and ground state.", "In its magnetic order, a distortion strains the crystal by up to 0.6%, which is averaged out in the structure that is given."]}, "run_times": {"this_property": ["r²SCAN single point with electric field gradients, 2 runs (16 atoms, spin-polarised): 64 s (400 k-points) and 2.8 min (896 k-points) on 16 vCPUs (AMD EPYC).", "r²SCAN single point (16 atoms, 400 k-points, spin-polarised): 94 s on 16 vCPUs (AMD EPYC).", "Together these used 87 vCPU-minutes."]}}